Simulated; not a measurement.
{"formula": "Mg6CdZnO8", "space_group": "P4/mmm", "property": "point defect", "of": {"defect": "O vacancy", "site": ["O", "2f", 0, 0.5, 0]}, "method": {"name": "DD-RSH-CAM supercell at one k-point, with the atoms held where r²SCAN left them after a search in PBEsol, and corrected for its size", "program": "VASP 6.6.1, with our DFT code for the band gap and the permittivities, and pydefect 0.10.1 for the correction", "known_error": "Seven anion vacancies' levels were 0.2 eV from measured ones on average."}, "notes": ["In our tests on nine oxides of Zn, Cd or main-group metals, DD-RSH-CAM's gap was always wider than the measured one, by 0.7 eV on average. So this gap may be too wide, and levels may lie nearer one edge or both than is given.", "The remaining notes are on the crystal's structure and ground state.", "The gap of an oxide of Zn, Cd, In or tetravalent Sn in r²SCAN is often half the real one."], "caution": "Some of these results are doubtful; see the notes after them.", "structure": {"cell": {"a": 4.32, "c": 8.57}, "sites": [["Mg", "1a", 0, 0, 0], ["Mg", "1b", 0, 0, 0.5], ["Mg", "4i", 0, 0.5, 0.2565], ["Cd", "1c", 0.5, 0.5, 0], ["Zn", "1d", 0.5, 0.5, 0.5], ["O", "2e", 0, 0.5, 0.5], ["O", "2f", 0, 0.5, 0], ["O", "2g", 0, 0, 0.25], ["O", "2h", 0.5, 0.5, 0.2651]], "relaxed_in": "r²SCAN", "starting_structure": "a calculated one from the Materials Project"}, "values": {"host_band_gap_eV": 4.59, "stable_charges": [2, 1, 0], "further_charges_may_be_stable": true, "transition_levels": [{"charges": "+2/+1", "above_valence_band_eV": 1.71, "below_conduction_band_eV": 2.89}, {"charges": "+1/0", "above_valence_band_eV": 2.02, "below_conduction_band_eV": 2.58}]}, "ground_state": {"method": "r²SCAN", "program": "our DFT code", "energy_above_hull_meV_per_atom": 79, "magnetic_order": "none"}, "notes_on_the_results": {"notes": ["Charges from +2 to 0 were calculated, in a supercell of 80 atoms whose images lie 9.6 Å apart. There, at one mean-value k-point, away from Γ, VASP relaxed eight defect structures with PBEsol, and then, with r²SCAN, the best at each charge that the defect held. A relaxation stops, often at its first step in the second functional, once it is predicted to gain under 4 meV more in the first or 8 meV in the second, and that gain is counted. One that runs out of steps may have up to 50 meV left. The size correction (after Kumagai and Oba) uses a static permittivity of 12.9 to 15.3 by axis. Of three sites it is on the one that is lowest at a charge of +2, by 0.33 and 0.39 eV in PBEsol. Its other charges were started only there, and on another site its levels may differ. Of the four sites that O has, only three were calculated.", "VASP then ran DD-RSH-CAM on three of the defect's structures and on the perfect cell, with the atoms held. Those are the states that were stable in r²SCAN or might become so, and the hybrid hasn't tested any other charge. The valence-band top is the perfect cell's highest level, moved by r²SCAN's step from its k-point to the true top, and the gap of 4.6 eV is DD-RSH-CAM's by our DFT code. DD-RSH-CAM's share of exact exchange falls from 100% at short range to 28% at long range, which is the inverse of the crystal's electronic permittivity, and is half way between at 0.3 Å.", "As the Fermi level rises through the gap, the defect's charge goes from +2 to +1, then 0. (+2/+1) lies 1.71 eV above the valence-band top and 2.89 eV below the conduction-band bottom. (+1/0) lies 2.02 eV above the valence-band top and 2.58 eV below the conduction-band bottom. No negative state was found to be stable in the gap.", "Counting from the valence-band top, the study from r²SCAN's energies, in HSE06's gap of 3.0 eV, has (+2/+1) at 0.65 eV; (+1/0) at 0.89 eV. That puts (+2/+1) 2.32 eV and (+1/0) 2.07 eV below HSE06's conduction-band bottom.", "At a charge of +2, its 4 nearest Mg (at first 2.16 to 2.20 Å away) move about 0.25 Å outwards, and its 2 nearest Cd (at first 2.16 Å away) move about 0.15 Å inwards. At a charge of +1, with one unpaired electron and 54% of the atoms' spin on two Cd and four O, its 4 nearest Mg (at first 2.16 to 2.20 Å away) move about 0.15 Å outwards, and its 2 nearest Cd (at first 2.16 Å away) move about 0.3 Å inwards. At a charge of 0, its 4 nearest Mg (at first 2.16 to 2.20 Å away) move about 0.2 Å outwards, and its 2 nearest Cd (at first 2.16 Å away) move about 0.6 Å inwards.", "No run was made at a negative charge, since the search stops where PBEsol shows no level of the defect's own for more electrons, so such a state isn't ruled out.", "Another form of this crystal is 1 meV per atom lower, so this one may be unstable to a distortion that this supercell can't hold."]}, "run_times": {"this_property": ["Our DFT code, r²SCAN DFPT permittivity and Born charges with their ground state (16 atoms, 64 k-points, further k-points of its own for the field's response): 20 s on 16 vCPUs (AMD EPYC).", "Our DFT code, RPA@r²SCAN dielectric matrix at one q-point with its ground state (16 atoms, 4 k-points, 667 empty bands, 150 eV screening cutoff): 23 s on 16 vCPUs (Intel Xeon).", "Our DFT code, DD-RSH-CAM single point (16 atoms, 64 k-points): 66 s on 16 vCPUs (Intel Xeon).", "Our DFT code, r²SCAN single point (16 atoms, 64 k-points): 8 s on 4 vCPUs (Intel Xeon).", "Our DFT code, HSE06 single point (16 atoms, 64 k-points): 21 s on 16 vCPUs (Intel Xeon).", "Our DFT code, r²SCAN single point with band energies (16 atoms, 128 k-points, bands at 4 k-points): 10 s on 4 vCPUs (Intel Xeon).", "Our DFT code, r²SCAN DFPT Γ-point phonons, permittivity and Born charges with their ground state (16 atoms, 64 k-points, further k-points of its own for the field's response): 37 s on 16 vCPUs (AMD EPYC).", "pydefect, finite-size charge corrections, 10 runs: 2 to 3 s each on 4 vCPUs (AMD EPYC), summing to 25 s.", "Its runs, timed or not, include those on the perfect crystal, and the semilocal search for the defect's structures."]}}